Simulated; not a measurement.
{"formula": "La2Pt6GaSi", "space_group": "Pmmn", "property": "orbital make-up of the electronic states", "method": {"name": "r²SCAN, with Löwdin's projections of the states", "program": "our DFT code", "known_error": "In our tests on 61 crystals, our DFT code and VASP agreed within 0.05 eV on a centre and 1 point on a share nine times in ten, but another choice of orbitals often changes a share by 10 to 60% of itself, and typically moves a centre by 0.1 eV, or by 0.3 for an early metal's d and 0.7 for a metal's p."}, "notes": ["Our DFT code projects the states on free atoms' orbitals, made orthogonal by Löwdin's method, and our own script averages over energy, so counts and shares are approximate.", "A shell's centre is the mean energy of the middle 80% of its filled states, over all its element's atoms, and its marks are the means around their 10% and 90% points. Its count includes its share of the bonds, so a formally empty shell has one too.", "Energies are from the Fermi level, and states are counted down to −12 eV, or −17 for La 5d, Ga 4s, Ga 4p and Si 3p. A shell may have gaps between its marks, so its centre is a mean and needn't be a level. Weight in a distant band can pull a mark far out, and the centre too.", "Densities of states are of both spins, and are converged to about 5%, except beside narrow peaks and in dips. Those at the Fermi level are averaged over about 0.1 eV, so beside a steep edge they take in its tail.", "The rest of the states lies in shells that aren't named, such as most elements' outer s, or in no orbital, as between the atoms. Most metals' empty p shells aren't projected on, so their neighbours' counts and shares take in part of that weight.", "The d shell of La is wide enough to take in part of the neighbours' states, so its weight in the filled states and at the Fermi level can be too high.", "The f shell of La is empty in the free atom, so its count is mixed in from other states, and its weight in the filled states and at the Fermi level depends much on the projection.", "These states are calculated without spin–orbit coupling, which would split Pt 5d."], "structure": {"origin_choice": 2, "cell": {"a": 5.557, "b": 8.691, "c": 8.251}, "sites": [["La", "4e", 0.25, 0.5049, 0.224], ["Pt", "4e", 0.25, 0.5009, 0.6087], ["Pt", "4f", 0, 0.25, 0.0204], ["Pt", "4f", 0.0016, 0.25, 0.502], ["Ga", "2a", 0.25, 0.25, 0.7679], ["Si", "2b", 0.25, 0.75, 0.7443]], "relaxed_in": "r²SCAN", "starting_structure": "a calculated one from the Alexandria database"}, "values": {"filled_shells": {"La 5d": {"electrons_per_atom": 1.9, "centre_eV": -3.37, "lower_mark_eV": -6.4, "upper_mark_eV": -0.6}, "La 4f": {"electrons_per_atom": 0.2, "centre_eV": -2.68, "lower_mark_eV": -5.0, "upper_mark_eV": -0.6}, "Pt 5d": {"electrons_per_atom": 9.0, "centre_eV": -3.63, "lower_mark_eV": -5.8, "upper_mark_eV": -1.9}, "Ga 4s": {"electrons_per_atom": 1.2, "centre_eV": -7.39, "lower_mark_eV": -9.0, "upper_mark_eV": -2.3}, "Ga 4p": {"electrons_per_atom": 2.3, "centre_eV": -3.59, "lower_mark_eV": -6.6, "upper_mark_eV": -0.7}, "Si 3p": {"electrons_per_atom": 2.8, "centre_eV": -4.52, "lower_mark_eV": -7.1, "upper_mark_eV": -0.9}}, "states_at_the_fermi_level_per_eV_per_atom": 0.46, "mean_states_per_eV_per_atom_in_ranges_from_the_fermi_level": {"−1.5 to 0 eV": 0.36, "−0.3 to 0 eV": 0.37, "0 to 0.3 eV": 0.49, "0 to 1.5 eV": 0.54}, "shares_at_the_fermi_level_percent": {"Pt 5d": 37, "La 5d": 21, "Ga 4p": 11, "Si 3p": 10, "La 4f": 2, "Ga 4s": 2, "the rest": 19}, "states_at_the_fermi_level_per_eV_per_atom_of_its_element": {"La 5d": 0.47, "La 4f": 0.053, "Pt 5d": 0.28, "Ga 4s": 0.07, "Ga 4p": 0.49, "Si 3p": 0.44}}, "ground_state": {"method": "r²SCAN", "program": "our DFT code", "energy_above_hull_meV_per_atom": 28, "magnetic_order": "none"}, "notes_on_the_results": {"notes": ["Within 1.5 eV of the Fermi level the density of states, per eV and atom and averaged over about 0.1 eV, is highest (0.80) at +1.30 eV. Within 1.5 eV of the Fermi level it is lowest (0.29) at −0.35 eV."]}, "run_times": {"this_property": ["Our DFT code, r²SCAN single point with density of states (20 atoms, 140 k-points, 768-point k-mesh for the density of states): 2.7 min on 16 vCPUs (Intel Xeon)."]}}